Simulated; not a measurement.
{"formula": "HfMn6GaSn5", "space_group": "P-6m2", "property": "relaxed structure and formation energy", "method": {"name": "r²SCAN", "program": "dft", "known_error": "On magnetic metals in our tests, it missed measured formation enthalpies by 0.08 eV per atom and volumes by 2% on average. Its competing phases and elements may have used any of our builds. Put on one zero, their energies agreed within 0.13 meV per atom in nine of ten, but about one magnetic run in fifty ended in another state."}, "notes": ["A learned potential took the relaxation's first steps, and DFT finished it. No distortion of lower symmetry was looked for, except any that an order of spins or orbitals brings, so the crystal may be unstable against one.", "The values with spin–orbit coupling rest on a further run, with no atom moved and the spins started along c. All the others leave it out.", "The hull is built from a list of measured and predicted phases of these elements, in the same method. Most of those were relaxed by a learned potential and then loosely by DFT, which in a few left the potential's cell as it was.", "In our tests the cohesive energies of 22 transition metals missed by 0.4 eV per atom on average, and a compound carries its elements' errors in proportion.", "The states at the Fermi level are averaged over about 0.1 eV.", "A label such as Sn1 counts that element's sites, in the structure's order.", "Our list of phases has no other structure of this formula, so none was compared.", "r²SCAN puts grey tin, the reference for Sn, about 0.1 eV per atom too far below white tin, the metal (against the real difference in Mehl et al., arXiv:2010.07168). So a metal's formation energy can be about 0.1 eV too high for each Sn atom, as our fit to measured intermetallics also finds, with a wide scatter. That changes its energy above the hull only where elemental Sn is a competing phase.", "A non-collinear magnetic order, of which none was calculated, may be lower.", "r²SCAN can give a metal moments that are too large, or that the real one lacks, and can choose the wrong order.", "r²SCAN's large moments on Mn made several metals' volumes over 5% too large in our tests."], "caution": "Some of these results are doubtful; see the notes after them.", "structure": {"cell": {"a": 5.484, "c": 8.979}, "sites": [["Hf", "1a", 0, 0, 0], ["Mn", "6n", 0.4968, 0.5032, 0.2392], ["Ga", "1c", "1/3", "2/3", 0], ["Sn", "1d", "1/3", "2/3", 0.5], ["Sn", "1e", "2/3", "1/3", 0], ["Sn", "1f", "2/3", "1/3", 0.5], ["Sn", "2g", 0, 0, 0.3291]], "relaxed_in": "r²SCAN", "before_relaxation": {"source": "a calculated one, made by putting other elements into a structure from the Materials Project or the Crystallography Open Database and relaxing it with the learned potential PET-OMat", "space_group": "P-6m2", "cell": {"a": 5.349, "c": 8.849}, "sites": [["Hf", "1a", 0, 0, 0], ["Mn", "6n", 0.4967, 0.5033, 0.2402], ["Ga", "1c", "1/3", "2/3", 0], ["Sn", "1d", "1/3", "2/3", 0.5], ["Sn", "1e", "2/3", "1/3", 0], ["Sn", "1f", "2/3", "1/3", 0.5], ["Sn", "2g", 0, 0, 0.329]]}}, "values": {"formation_energy_eV_per_atom": -0.12, "energy_above_hull_meV_per_atom": 24, "cohesive_energy_eV_per_atom": 3.57, "band_gap_eV": 0.0, "states_at_fermi_level_per_eV_per_atom": 0.59, "unenhanced_sommerfeld_coefficient_mJ_per_K2_per_mol_of_atoms": 1.38, "density_g_per_cm3": 8.32, "volume_Å3_per_atom": 17.99, "magnetic_order": "antiferromagnetic", "kind_of_order_is_decided_in_this_method": true, "net_moment_μB_per_formula_unit": 0.0, "formation_energy_with_spin_orbit_eV_per_atom": -0.119, "band_gap_with_spin_orbit_eV": 0.0, "states_at_fermi_level_with_spin_orbit_per_eV_per_atom": 0.59, "dimensions_of_bonding": 3, "is_polar": false, "nearest_neighbours_Å": {"Mn–Ga": 2.65, "Mn–Sn": 2.69, "Hf–Sn": 2.96}, "neighbours": {"Hf": "5 Sn (2 at 2.96 and 3 at 3.17 Å), 3 Ga at 3.17 Å and 12 Mn at 3.48 Å", "Mn": "1 Ga at 2.65 Å, 5 Sn at 2.69 to 2.86 Å, 4 Mn (2 at 2.69 and 2 at 2.79 Å) and 2 Hf at 3.48 Å [distorted icosahedron]", "Ga": "6 Mn at 2.65 Å, 3 Sn at 3.17 Å and 3 Hf at 3.17 Å", "Sn1": "6 Mn at 2.81 Å and 9 Sn (3 at 3.17 and 6 at 3.52 Å)", "Sn2": "6 Mn at 2.69 Å, 3 Hf at 3.17 Å and 3 Ga at 3.17 Å", "Sn3": "6 Mn at 2.84 Å and 9 Sn (3 at 3.17 and 6 at 3.52 Å)", "Sn4": "6 Mn at 2.86 Å, 1 Hf at 2.96 Å and 7 Sn (1 at 3.07 and 6 at 3.52 Å)"}, "lowest_mixture_of_other_formulas": [{"formula": "Mn3Sn2", "space_group": "Pnma", "share_of_atoms": 0.462, "formation_energy_eV_per_atom": -0.062, "structure_is_from": "the Materials Project"}, {"formula": "Mn3Ga", "space_group": "I4/mmm", "share_of_atoms": 0.246, "formation_energy_eV_per_atom": -0.172, "structure_is_from": "the Materials Project"}, {"formula": "Sn", "share_of_atoms": 0.154}, {"formula": "Hf5GaSn3", "space_group": "P6_3/mcm", "share_of_atoms": 0.139, "formation_energy_eV_per_atom": -0.531, "structure_is_from": "the Materials Project"}], "energy_above_that_mixture_meV_per_atom": 24}, "notes_on_the_results": {"notes": ["The formation energy is relative to hcp Hf, antiferromagnetic δ-Mn (lower in r²SCAN than its usual form), α-Ga and grey Sn.", "In its magnetic order, a distortion strains the crystal by up to 0.3% and shifts atoms by up to 0.08 Å, which is averaged out in the structure that is given."]}, "run_times": {"relaxation_and_ground_state": ["The learned potential PET-OMat, first guess at the structure, which DFT may not use (13 atoms): 10 s on 4 vCPUs (Intel Xeon).", "r²SCAN single point, 2 runs (13 atoms, spin-polarised): 94 s (75 k-points) and 1.7 min (245 k-points, light settings) on 4 vCPUs (Intel Xeon 6975P-C).", "r²SCAN relaxation (13 atoms, 245 k-points, spin-polarised, 9 steps): 2.8 min on 4 vCPUs (Intel Xeon Platinum 8488C).", "r²SCAN relaxation, 2 runs (26 atoms, spin-polarised, 6 steps): 62 s (90 k-points) and 97 s (96 k-points) on 16 vCPUs.", "r²SCAN relaxation (13 atoms, 245 k-points, spin-polarised, 5 steps): 6 s on one H100 GPU.", "r²SCAN single point, 16 runs (spin-polarised): from 45 s (13 atoms, 245 k-points, light settings) to 5.9 min (26 atoms, 144 k-points, light settings) on 4 vCPUs, summing to 29 min.", "r²SCAN single point, 5 runs (spin-polarised): from 17 s (26 atoms, 144 k-points, light settings) to 4.3 min (26 atoms, 300 k-points) on 16 vCPUs, summing to 6.0 min.", "r²SCAN single point (26 atoms, 300 k-points, spin-polarised): 6 s on one H100 GPU.", "r²SCAN single point with band energies (26 atoms, 300 k-points, bands at 108 k-points, spin-polarised): 5.4 min on 16 vCPUs (Intel Xeon).", "r²SCAN single point with density of states (26 atoms, 48 k-points, 384-point k-mesh for the density of states, spin-polarised): 6 s on one H100 GPU.", "r²SCAN+SOC single point with density of states (26 atoms, 48 k-points, 384-point k-mesh for the density of states): 2.0 min on 16 vCPUs (AMD EPYC 9R45).", "Together these used 6.6 vCPU-hours and 18 s of an H100."]}}